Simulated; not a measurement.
{"formula": "Yb4Ni2C5", "space_group": "Pmm2", "property": "a calculation that gave no result", "of": {"calculation": "small strains"}, "method": {"name": "small strains, for the crystal as relaxed in r²SCAN", "program": "The DFT code for the ground state"}, "notes": ["The remaining notes are on the crystal's structure and ground state.", "r²SCAN binds trivalent Yb too weakly, by about 0.6 eV for each Yb atom beyond its usual error, and divalent YbCl₂ by 0.4, in our tests against measurement. It also puts Yb's filled 4f levels too high, which narrows the gap of a compound of divalent Yb or closes it.", "r²SCAN can give a metal moments that are too large, or that the real one lacks, and can choose the wrong order."], "caution": "The crystal's structure or ground state is in some doubt; see the notes after the results.", "structure": {"cell": {"a": 3.558, "b": 11.627, "c": 3.663}, "sites": [["Yb", "1a", 0, 0, 0], ["Yb", "1d", 0.5, 0.5, 0.2116], ["Yb", "2g", 0, 0.2967, 0.7091], ["Ni", "2h", 0.5, 0.1142, 0.5158], ["C", "1b", 0, 0.5, 0.7165], ["C", "2h", 0.5, 0.1653, 1.0156], ["C", "2h", 0.5, 0.2639, 0.216]], "relaxed_in": "r²SCAN", "starting_structure": "a calculated one from the Materials Project"}, "ground_state": {"method": "r²SCAN", "program": "dft", "energy_above_hull_meV_per_atom": 51, "magnetic_order": "antiferromagnetic"}, "notes_on_the_results": {"notes": ["A strained cell's electrons did not reach self-consistency.", "The remaining notes are on the crystal's structure and ground state.", "A further run with spin–orbit coupling ended with markedly other moments than the ground state's, which may or may not be the coupling's doing."]}, "run_times": {"this_calculation": ["r²SCAN relaxation in a fixed cell for the elastic constants, with its SCF unconverged, 4 runs (22 atoms, 364 k-points, spin-polarised): 9.4 to 15 min each on 16 vCPUs (AMD EPYC), summing to 49 min."]}}